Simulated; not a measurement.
{"material": "amorphous Ge₃₆As₂₇P₇Te₃₀", "family": "infrared chalcogenide glasses", "design": {"base": "Ge", "second": "Te", "second_percent": 30, "third": "As", "third_percent": 27, "fourth": "P", "fourth_percent": 7}, "nominal_atomic_percent": {"As": 27.0, "Ge": 36.0, "P": 7.0, "Te": 30.0}, "method": "One cell of this glass, which learned potentials quenched from the melt and DFT then relaxed. One cell's values scatter about the glass's. The melts were cooled under a load, which was chosen to bring six trial glasses near their measured densities. So fast a quench leaves more disorder than a real glass has, and the composition may really crystallise or unmix. VASP then calculated the cells in r²SCAN+rVV10 at one k-point, without spin. A learned potential proposes how the ions follow a strain or a field, and directions in which it slides are pinned. That can leave one cell's modulus a fifth too high. The moduli are Voigt's averages, an upper bound. Neighbours are counted within 0.4 Å of the sum of their covalent radii but not across four-membered rings, and their means are over the atoms. The mean bond length averages each kind of bond's median. The formation energy is from the elements' crystals and molecules, with no correction. The electrons' responses are plain r²SCAN's. The spectrum is of independent electrons on a finer mesh, with the empty bands raised by HSE06's shift. Tauc's line is fitted where α is 100,000 to 400,000 per cm. The index is at 1550 nm, from that spectrum alone. The index leaves out the defects' absorption, below the Tauc gap or under 0.25 eV in r²SCAN. A nearly gapless cell's index can be a fifth from the others'.", "check_against_measurements": {"summary": "Against measurements on chalcogenide films and glasses, this method's mean error, and its root-mean-square error in a change, were: density 3% low and 4% (32 cases, and 1 with no value); Young's modulus 14% low and 20% (32 cases); index 7% high and 11% (18 cases); dielectric constant κ 4% high and 24% (8 cases, and 2 with no value); Tauc gap 22% low and 29% (27 cases). Over amorphous materials of all sorts, they were 1% high and 2% for 50 bond lengths, and 1% high and 13% for 53 coordination numbers. Between like materials the Tauc gap did no better than predicting no change. There were too few cases to judge dielectric constant κ. No formation energy or thermal conductivity was compared.", "properties": {"density": {"bar": "met", "least_change_taken_as_resolved": "10%"}, "Young's modulus": {"bar": "missed, with an error in a change of 20%, against a bar of 13% and 44% for predicting no change", "least_change_taken_as_resolved": "22%"}, "refractive index": {"bar": "missed, with an error in a change of 11%, against a bar of 3.5% and 22% for predicting no change", "least_change_taken_as_resolved": "13%"}, "mean bond length": {"bar": "missed, with an error in a change of 2.7% among films, against a bar of 2% and 22% for predicting no change", "least_change_taken_as_resolved": "4%"}, "mean coordination number": {"bar": "missed, with an error in a change of 13% (15% among films), against a bar of 10% and 69% for predicting no change", "least_change_taken_as_resolved": "17%"}}, "failed": {"Tauc gap, between like materials": "an error in a change of 29%, against a bar of 9% and 24% for predicting no change"}}, "atoms_in_the_cell": {"As": 27, "Ge": 36, "P": 7, "Te": 30}, "density_g_per_cm3": 5.197, "youngs_modulus_gpa": 36.015, "mean_coordination": 3.1, "mean_bond_length_angstrom": 2.577, "formation_energy_ev_per_atom": 0.093, "bulk_modulus_gpa": 26.386, "shear_modulus_gpa": 14.151, "failures": [], "structure_from_the_learned_potential": {"cubic_cell_side_angstrom": 13.992, "positions_angstrom": {"As": [[9.566, 13.92, 5.361], [7.829, 6.378, 12.655], [2.098, 6.414, 1.812], [10.692, 13.011, 8.686], [5.871, 5.54, 9.183], [2.824, 8.135, 0.143], [1.988, 2.693, 7.551], [7.032, 1.766, 4.044], [12.002, 13.406, 5.128], [1.374, 9.89, 7.61], [2.671, 13.084, 9.245], [3.088, 3.436, 0.319], [13.839, 7.265, 2.43], [5.318, 1.751, 10.185], [8.506, 0.068, 3.148], [5.684, 10.694, 8.833], [4.503, 4.937, 12.854], [13.388, 11.434, 8.093], [2.771, 10.886, 5.809], [2.696, 6.535, 12.212], [1.459, 12.903, 5.236], [5.214, 0.104, 6.598], [13.846, 1.425, 8.091], [7.612, 8.68, 9.684], [11.542, 10.926, 11.565], [0.554, 11.01, 0.716], [12.298, 1.663, 6.192]], "Ge": [[6.353, 9.675, 13.468], [8.857, 3.358, 3.634], [11.465, 8.941, 9.03], [6.828, 5.401, 5.045], [6.029, 1.552, 1.689], [12.338, 5.937, 12.258], [8.762, 11.692, 5.976], [13.63, 11.705, 10.581], [2.462, 5.556, 5.563], [8.599, 3.625, 10.599], [11.878, 7.347, 7.121], [1.183, 9.826, 11.175], [0.895, 13.306, 7.594], [10.24, 12.968, 11.108], [7.857, 12.213, 11.4], [7.754, 9.183, 3.998], [9.848, 6.778, 5.73], [1.65, 13.481, 13.523], [12.938, 7.582, 0.132], [3.514, 0.268, 4.83], [3.401, 2.665, 3.964], [3.77, 1.117, 8.374], [11.569, 2.951, 0.109], [6.402, 13.295, 13.324], [7.806, 5.382, 2.627], [10.212, 1.362, 7.785], [4.113, 8.075, 10.878], [1.182, 6.26, 7.774], [4.122, 12.069, 7.499], [4.392, 4.012, 10.543], [12.187, 11.22, 13.92], [6.742, 12.344, 3.286], [12.417, 0.359, 2.811], [9.765, 8.18, 12.346], [3.687, 10.521, 10.6], [11.212, 1.113, 12.131]], "P": [[7.14, 12.489, 9.154], [6.651, 11.063, 5.191], [0.757, 9.087, 13.456], [4.632, 3.395, 2.111], [8.955, 11.492, 8.308], [6.311, 7.124, 10.894], [8.022, 9.825, 11.735]], "Te": [[0.152, 8.254, 5.919], [1.838, 4.058, 9.794], [7.559, 3.334, 0.379], [9.037, 4.212, 6.216], [7.386, 7.705, 6.318], [7.768, 11.341, 0.993], [13.865, 4.008, 13.414], [0.863, 0.747, 1.852], [10.933, 9.177, 0.942], [11.455, 2.86, 2.921], [3.612, 1.259, 12.94], [13.954, 0.206, 11.467], [13.721, 7.831, 10.127], [10.957, 13.273, 0.915], [4.255, 11.313, 13.1], [7.358, 2.302, 8.576], [9.715, 6.906, 9.687], [8.316, 1.549, 12.399], [10.13, 6.593, 3.16], [1.096, 3.817, 4.054], [10.263, 9.976, 4.777], [11.147, 2.852, 9.999], [10.301, 5.293, 13.949], [4.059, 7.34, 8.348], [3.538, 7.296, 3.823], [4.282, 12.984, 2.661], [4.701, 3.982, 6.026], [6.512, 7.367, 0.741], [0.206, 9.804, 3.045], [12.797, 4.937, 7.271]]}}, "structure_relaxed_by_dft": {"cubic_cell_side_angstrom": 14.051, "positions_angstrom": {"As": [[9.627, 13.946, 5.411], [7.357, 6.497, 12.367], [2.044, 6.381, 1.964], [10.914, 12.993, 8.637], [5.723, 5.672, 9.098], [2.83, 8.127, 0.306], [2.122, 2.664, 7.581], [7.113, 1.784, 3.988], [12.057, 13.409, 5.131], [1.548, 9.836, 7.701], [2.825, 13.117, 9.263], [3.044, 3.424, 0.477], [13.878, 7.309, 2.647], [5.441, 1.838, 10.244], [8.619, 0.078, 3.191], [5.662, 11.162, 9.433], [4.462, 4.933, 13.01], [13.56, 11.334, 8.166], [2.903, 10.861, 5.865], [2.605, 6.492, 12.451], [1.563, 12.865, 5.299], [5.363, 0.027, 6.634], [14.002, 1.379, 8.087], [7.225, 9.175, 9.517], [11.609, 10.942, 11.662], [0.612, 11.116, 0.903], [12.399, 1.588, 6.222]], "Ge": [[6.31, 9.984, 13.363], [8.874, 3.439, 3.593], [11.439, 8.691, 9.173], [6.783, 5.428, 5.007], [6.146, 1.631, 1.639], [12.629, 6.071, 12.694], [8.844, 11.681, 5.979], [13.694, 11.607, 10.658], [2.444, 5.486, 5.686], [8.794, 3.587, 10.677], [11.948, 7.249, 7.139], [1.007, 9.691, 11.395], [0.976, 13.268, 7.664], [10.486, 13.041, 11.085], [8.061, 12.466, 11.344], [7.751, 9.202, 3.944], [9.91, 6.82, 5.635], [1.609, 13.56, 13.673], [13.042, 7.781, 0.382], [3.609, 0.244, 4.915], [3.491, 2.656, 4.043], [3.911, 1.086, 8.409], [11.605, 2.933, 0.004], [6.545, 13.645, 13.174], [7.731, 5.418, 2.547], [10.357, 1.342, 7.844], [3.849, 8.057, 10.979], [1.01, 6.079, 7.873], [4.287, 12.027, 7.561], [4.393, 4.081, 10.609], [12.306, 11.313, 14.021], [6.818, 12.434, 3.274], [12.379, 0.377, 2.829], [9.455, 7.914, 12.127], [3.314, 10.45, 10.676], [11.681, 1.007, 12.108]], "P": [[7.438, 12.717, 9.096], [6.714, 11.132, 5.163], [0.782, 9.167, 13.723], [4.691, 3.41, 2.174], [9.137, 11.499, 8.312], [6.076, 7.391, 10.651], [7.963, 10.005, 11.631]], "Te": [[0.227, 8.155, 6.06], [1.838, 3.844, 9.914], [7.641, 3.551, 0.334], [9.045, 4.269, 6.155], [7.43, 7.752, 6.266], [7.767, 11.558, 0.882], [14.017, 4.042, 13.5], [0.742, 0.874, 1.874], [10.987, 9.297, 0.958], [11.482, 2.922, 2.963], [3.578, 1.301, 13.075], [0.16, 0.1, 11.357], [13.622, 7.494, 10.473], [10.989, 13.387, 0.852], [4.059, 11.358, 13.087], [7.467, 2.335, 8.642], [9.616, 6.769, 9.647], [8.526, 1.518, 12.654], [10.019, 6.715, 3.003], [1.118, 3.71, 4.182], [10.286, 9.997, 4.661], [11.336, 2.818, 10.003], [10.243, 5.267, 13.488], [3.768, 7.4, 8.392], [3.559, 7.239, 3.942], [4.409, 13.236, 2.622], [4.745, 3.957, 6.122], [6.3, 7.626, 0.458], [0.268, 9.858, 3.223], [12.762, 4.805, 6.899]]}}, "run_times": ["melt and quench on a learned NEP in LAMMPS, and an anneal on PET-MAD-S 1.6, 6 runs (100 atoms): 795 to 1,470 s each on 4 vCPUs (AMD EPYC, Intel Xeon).", "r²SCAN+rVV10 relaxation in VASP, 6 runs (100 atoms): 308 to 1,675 s each on 16 vCPUs (AMD EPYC, Intel Xeon).", "r²SCAN response to a field in VASP, 3 runs (100 atoms): 1,184 to 3,039 s each on 16 vCPUs (AMD EPYC, Intel Xeon).", "r²SCAN+rVV10 force constants in VASP, 3 runs (100 atoms): 352 to 582 s each on 16 vCPUs (AMD EPYC, Intel Xeon).", "r²SCAN+rVV10 elastic constants in VASP, 6 runs (100 atoms): 618 to 1,393 s each on 16 vCPUs (AMD EPYC).", "HSE06 levels in VASP, 4 runs (100 atoms): 132 to 223 s each on 16 vCPUs (AMD EPYC).", "r²SCAN optical spectrum in VASP, 4 runs (100 atoms): 368 to 599 s each on 16 vCPUs (AMD EPYC).", "r²SCAN response to a field in VASP, with no result: 127 s on 16 vCPUs (AMD EPYC)."]}